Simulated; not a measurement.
{"formula": "TiW3", "space_group": "P4/mmm", "property": "optical response and colour of a metal", "method": {"name": "r²SCAN", "program": "dft", "known_error": "In our tests on 21 metals, its reflectance near 633 nm missed the measured one by 4 percentage points in the median, but by 19 to 28 in copper, TiN and AuAl₂, and in an earlier test by 38 in VN."}, "notes": ["The spectrum is that of independent particles, without local fields or spin–orbit coupling. The free electrons' damping isn't calculated, but taken as 0.1 eV. The transitions between bands are smeared by 0.1 eV, and their lifetimes, which would smooth peaks and dips, are left out.", "A reflectance is a flat surface's at normal incidence, and the colour is that of its mirror reflection in daylight. They and ε are means over polarisations. The film is free-standing and has that mean ε, and the sunlight is AM1.5G. The sphere is far smaller than the wavelength, and a value for a range is a mean over photon energy.", "The lowest plasmon is taken as the first energy at which ε₁ rises through zero with an ε₂ under 2, or under 5 if that zero is sharp. The strongest peak of energy loss can lie far higher. Over 8 eV ε₁ often grazes zero, so the plasmon can be many eV wide, and another zero could have counted. Its energy hasn't been tested against measurement."], "caution": "The crystal's structure or ground state is in some doubt; see the notes after the results.", "values": {"unscreened_plasma_energy_of_free_electrons_eV": 7.16, "polarisation_of_plasmon_and_onset": "none, as they are those of the mean ε", "lowest_plasmon_eV": 15.25, "interband_onset_eV": null, "reflectance_percent": {"450 nm": 52, "550 nm": 56, "633 nm": 59, "650 nm": 58}, "permittivity_at_633_nm": {"ε1": -1.5, "ε2": 25}, "interband_ε2": {"0.5 eV": 55, "0.75 eV": 35, "1 eV": 25, "1.25 eV": 23, "1.5 eV": 23, "2 eV": 24, "3 eV": 18, "5 eV": 18}, "plasmonic_quality_−ε1/ε2_at_633_nm": 0.06, "colour_CIELAB": {"L*": 80, "a*": 1, "b*": 4, "C*": 4}, "sunlight_absorbed_by_an_opaque_piece_percent": 36, "daylight_through_a_10_nm_film_percent": 19, "width_of_hyperbolic_range_eV": 0.0, "absorption_of_a_small_sphere_in_water_um2_per_um3": {"400 to 700 nm": 12, "700 to 1350 nm": 4.9}, "mean_interband_ε2_from_800_to_2500_nm": 29}, "structure": {"cell": {"a": 4.479, "c": 3.147}, "sites": [["Ti", "1a", 0, 0, 0], ["W", "1c", 0.5, 0.5, 0], ["W", "2e", 0, 0.5, 0.5]], "relaxed_in": "r²SCAN", "starting_structure": "a calculated one from the Alexandria database"}, "ground_state": {"method": "r²SCAN", "program": "dft", "energy_above_hull_meV_per_atom": 59, "magnetic_order": "none"}, "notes_on_the_results": {"notes": ["The free electrons' plasma energy is 7.16 eV (7.2 across c and 7.1 along c). The mean ε₁ first rises through zero at 2.53 eV, but with an ε₂ of 20 that is too damped to count as a plasmon. The lowest zero that is sharp, or has little loss, is the plasmon at 15.25 eV.", "Up to 8 eV, the mean ε₂ of the transitions between bands has a local peak of 23 at 4.5 eV. It is already over 1 at 0.3 eV, the lowest energy that is looked at, so no onset is given. A clear window, in which it stays under 1 just above the plasmon, is looked for only where the plasmon lies under 5 eV.", "At 633 nm, depending on the polarisation, it reflects 57% across c and 61% along c, a contrast of 3 points by the unrounded values.", "Between 0.5 and 5 eV, a small sphere of it in water absorbs with its most prominent peak at 3.80 eV, where its cross-section for each volume is 23 μm² per μm³ and ε is 2.5 + 14i. By 5 eV that cross-section has risen further, to 30. The sphere's plasmon needs ε₁ near −3.5 and a small ε₂.", "From 2.44 eV to 3.47 eV, ε₁ is negative for one polarisation and positive for another, and that is the widest of several such stretches. But to count as hyperbolic it has to be larger in size than ε₂ in both, and no such range is 0.05 eV wide. Within that stretch it comes nearest at 2.57 eV, where ε is 1.1 + 19i across c and −1.2 + 21i along c.", "The remaining notes are on the crystal's structure and ground state.", "Another structure of this formula, one built by analogy with a form of TiMo₃, in space group Immm, lies 36 meV per atom below the crystal."]}, "run_times": {"this_property": ["r²SCAN single point with independent-particle optics (4 atoms, 882 k-points, 40 empty bands): 6.9 min on 4 vCPUs (AMD EPYC)."]}}